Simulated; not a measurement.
{"formula": "Li3Sr2PaSe6", "space_group": "C2/m", "property": "spin–orbit splittings at the band edges", "method": {"name": "r²SCAN with spin–orbit coupling", "program": "dft", "known_error": "In our tests on 11 semiconductors with no atom heavier than tellurium, r²SCAN's split-off energies were typically 5% under the measured ones (in Carrier and Wei, arXiv:cond-mat/0403409), while its gaps are usually too narrow, and its spin splittings have had only one test against measurement (Sakano et al., arXiv:1205.3005)."}, "notes": ["The bands, and so the gap, were made self-consistent with spin–orbit coupling, with no atom moved.", "The crystal has an inversion, which with time reversal keeps every level twofold, so no band's spins are split.", "Coordinates of k are in the reciprocal axes of the conventional cell.", "The remaining notes are on the crystal's structure and ground state.", "Few compounds of Pa have been made, so a missing competing phase is likelier than usual.", "The gap in r²SCAN+rVV10 is typically 20 to 30% too narrow, by our tests.", "With spin–orbit coupling a gap in r²SCAN+rVV10 is usually too narrow, so it needn't be nearer the real one than the gap without."], "values": {"r²SCAN_gap_without_the_coupling_eV": 1.84, "r²SCAN_gap_with_the_coupling_eV": 1.73, "valence_top_at": "zone-boundary point k = (0, 1, 0.5)", "conduction_bottom_at": "near k = (0.17, 0, −0.08)", "valence_spin_splitting_meV": 0, "valence_spin_splitting_coefficient_α_eV_Å": 0, "conduction_spin_splitting_meV": 0, "conduction_spin_splitting_coefficient_α_eV_Å": 0}, "structure": {"cell": {"a": 7.309, "b": 12.975, "c": 6.817, "beta": 109.74}, "sites": [["Li", "2a", 0, 0, 0], ["Li", "4g", 0, 0.3631, 0], ["Sr", "4h", 0, 0.1706, 0.5], ["Pa", "2d", 0, 0.5, 0.5], ["Se", "4i", 0.2655, 0, 0.7475], ["Se", "8j", 0.2326, 0.3497, 0.7608]], "relaxed_in": "r²SCAN+rVV10", "starting_structure": "a calculated one from the Alexandria database"}, "ground_state": {"method": "r²SCAN+rVV10", "program": "dft", "energy_above_hull_meV_per_atom": 21, "magnetic_order": "none"}, "notes_on_the_results": {"notes": ["Without the coupling, neither edge is a threefold level that lies clear of the other bands, so no split-off energy is given."]}, "run_times": {"this_property": ["r²SCAN single point, 2 runs (12 atoms): 18 s (36 k-points) and 38 s (135 k-points) on 4 vCPUs (Intel Xeon).", "r²SCAN single point with band energies (12 atoms, 36 k-points, bands at 80 k-points): 6 s on 16 vCPUs (AMD EPYC).", "r²SCAN single point with band energies (12 atoms, 36 k-points, bands at 13 k-points): 18 s on 4 vCPUs (Intel Xeon).", "r²SCAN+SOC single point with band energies (12 atoms, 36 k-points, with a search for the band edges over many further k-points): 17 s on 16 vCPUs (Intel Xeon).", "Together these used 11 vCPU-minutes."]}}